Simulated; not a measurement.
{"series": "Exchange of Me in InMe2(dmp) with a co-reactant, in the gas", "what_changes": "the co-reactant", "about": "These values are gathered from the members' own records, and the series may have further members that aren't given here. A pair of members is compared in the methods that have both. The methods disagree on it if two put it in opposite orders, each by more than any stated margin, and it's otherwise too close to tell if one is within that margin. Signs are counted likewise. A percentage is null where the mean size is within the margin. Agreement between methods doesn't show that they're right.", "quantities": [{"quantity": "the reaction's enthalpy at 298 K, in kJ/mol", "methods_and_checks": ["Single points, in Gaussian bases, on PBE0-D3(BJ) structures, with shared vibrational and spin–orbit terms. CCSD(T) is in a triple-zeta basis, with MP2's correction to quadruple zeta. A member may never have been made. The check that follows covers only the members that are marked as within it. On 30 measured exchange enthalpies (nearly all the mean, per ligand, of replacing all of a centre's halides, methyls or hydrides with HF or water), ωB97M-V is off by a mean of 5 kJ/mol (11%), and passes the marks that were set beforehand."], "members": [{"member": "HF, which leaves F on the centre and gives H–Me", "ωB97M-V": -127.6, "PBE0-D3(BJ)": -123.8, "r²SCAN-D4": -139.9, "ωB97M(2)": -129.2, "CCSD(T)": -122.3}, {"member": "NH3, which leaves NH2 on the centre and gives H–Me", "ωB97M-V": -39.1, "PBE0-D3(BJ)": -37.8, "r²SCAN-D4": -43.7, "ωB97M(2)": -41.6, "CCSD(T)": -41.0}, {"member": "H2O, which leaves OH on the centre and gives H–Me", "ωB97M-V": -72.2, "PBE0-D3(BJ)": -69.5, "r²SCAN-D4": -81.7, "ωB97M(2)": -76.0, "CCSD(T)": -72.5}], "agreement": {"margin": 4.0, "all methods": {"on_each_member's_sign": {"agree": 3, "disagree": 0}, "on_each_pair's_order": {"agree": 3, "disagree": 0}}, "PBE0-D3(BJ) against ωB97M-V": {"on_each_member's_sign": {"agree": 3, "disagree": 0}, "on_each_pair's_order": {"agree": 3, "disagree": 0}, "mean_difference": 2.6, "mean_absolute_difference_as_percent_of_the_mean_size": 3.3, "mean_absolute_difference_in_changes_between_members_as_percent_of_their_mean_size": 2.8}, "r²SCAN-D4 against ωB97M-V": {"on_each_member's_sign": {"agree": 3, "disagree": 0}, "on_each_pair's_order": {"agree": 3, "disagree": 0}, "mean_difference": -8.8, "mean_absolute_difference_as_percent_of_the_mean_size": 11.1, "mean_absolute_difference_in_changes_between_members_as_percent_of_their_mean_size": 8.7}, "ωB97M(2) against ωB97M-V": {"on_each_member's_sign": {"agree": 3, "disagree": 0}, "on_each_pair's_order": {"agree": 3, "disagree": 0}, "mean_difference": -2.63, "mean_absolute_difference_as_percent_of_the_mean_size": 3.3, "mean_absolute_difference_in_changes_between_members_as_percent_of_their_mean_size": 2.5}, "CCSD(T) against ωB97M-V": {"on_each_member's_sign": {"agree": 3, "disagree": 0}, "on_each_pair's_order": {"agree": 3, "disagree": 0}, "mean_difference": 1.03, "mean_absolute_difference_as_percent_of_the_mean_size": 3.1, "mean_absolute_difference_in_changes_between_members_as_percent_of_their_mean_size": 8.1}}}, {"quantity": "the saddle point's enthalpy over the separate reactants at 298 K, in kJ/mol", "methods_and_checks": ["Single points, in Gaussian bases, on PBE0-D3(BJ) structures, with shared vibrational and spin–orbit terms. CCSD(T) is in a triple-zeta basis, with MP2's correction to quadruple zeta. A member may never have been made. The check that follows covers only the members that are marked as within it. A check on 9 measured activation energies (of β-hydride elimination from alkyls of B, Al and Ga, and of the decay of SiH4, Si2H6 and GeH4) missed its marks, as only 5 gave a saddle in PBE0. With ωB97M-V added for such saddles, 9 of the same cases give one, and ωB97M-V is off by a mean of 10 kJ/mol (6.3%), and most on Si2H6, whose saddle lies under its products. Its changes between like molecules are 83% off, and too few are clear for a verdict. Any complex of the two reactants isn't calculated here. Where a Lewis acid meets a base such as NH3 or H2O, the barrier from their complex can be higher by 100 kJ/mol or more."], "members": [{"member": "HF, which leaves F on the centre and gives H–Me", "ωB97M-V": 15.5, "PBE0-D3(BJ)": 9.5, "r²SCAN-D4": -5.2, "ωB97M(2)": 21.2, "CCSD(T)": 26.6}, {"member": "NH3, which leaves NH2 on the centre and gives H–Me", "ωB97M-V": 98.8, "PBE0-D3(BJ)": 86.8, "r²SCAN-D4": 78.5, "ωB97M(2)": 102.4, "CCSD(T)": 102.8}, {"member": "H2O, which leaves OH on the centre and gives H–Me", "ωB97M-V": 65.1, "PBE0-D3(BJ)": 57.5, "r²SCAN-D4": 44.4, "ωB97M(2)": 68.6, "CCSD(T)": 71.1}], "agreement": {"margin": 4.0, "all methods": {"on_each_member's_sign": {"agree": 2, "disagree": 1}, "on_each_pair's_order": {"agree": 3, "disagree": 0}}, "PBE0-D3(BJ) against ωB97M-V": {"on_each_member's_sign": {"agree": 3, "disagree": 0}, "on_each_pair's_order": {"agree": 3, "disagree": 0}, "mean_difference": -8.53, "mean_absolute_difference_as_percent_of_the_mean_size": 14.3, "mean_absolute_difference_in_changes_between_members_as_percent_of_their_mean_size": 7.2}, "r²SCAN-D4 against ωB97M-V": {"on_each_member's_sign": {"agree": 2, "disagree": 1}, "on_each_pair's_order": {"agree": 3, "disagree": 0}, "mean_difference": -20.6, "mean_absolute_difference_as_percent_of_the_mean_size": 34.4, "mean_absolute_difference_in_changes_between_members_as_percent_of_their_mean_size": 0.5}, "ωB97M(2) against ωB97M-V": {"on_each_member's_sign": {"agree": 3, "disagree": 0}, "on_each_pair's_order": {"agree": 3, "disagree": 0}, "mean_difference": 4.27, "mean_absolute_difference_as_percent_of_the_mean_size": 7.1, "mean_absolute_difference_in_changes_between_members_as_percent_of_their_mean_size": 2.6}, "CCSD(T) against ωB97M-V": {"on_each_member's_sign": {"agree": 3, "disagree": 0}, "on_each_pair's_order": {"agree": 3, "disagree": 0}, "mean_difference": 7.03, "mean_absolute_difference_as_percent_of_the_mean_size": 11.8, "mean_absolute_difference_in_changes_between_members_as_percent_of_their_mean_size": 8.5}}}]}